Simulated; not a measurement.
{"series": "Wet etching by H₃PO₄, with 3 further water molecules: SiF with three bridges to a siloxane cage", "what_changes": "the cage", "about": "These values are gathered from the members' own records, and the series may have further members that aren't given here. A pair of members is compared in the methods that have both. The methods disagree on it if two put it in opposite orders, each by more than any stated margin, and it's otherwise too close to tell if one is within that margin. Signs are counted likewise. A percentage is null where the mean size is within the margin. Agreement between methods doesn't show that they're right.", "quantities": [{"quantity": "the free-energy barrier at 25 °C, in kJ/mol, as the largest rise from the separate reactants, their complex or an intermediate", "methods_and_checks": ["Each cluster is a free molecule, whose name gives the bond that breaks after a dash, or as atoms 1 and 2 of its SMILES, and one step's rate isn't a film's etch rate. The functionals' values are def2-TZVPD single points by PySCF 2.15.1, in SMD water unless another continuum is named, on B3LYP-D4's structures, which a learned potential proposed, and with B3LYP-D4's vibrations. Any CCSD(T) is Psi4 1.11's DLPNO, with MP2's correction to the basis limit and ωB97M-V's solvation. The separate reactants are the cluster alone, and the etchant with its waters, each at 1 mol/L but for water, which is pure. Every method's barrier is along the path whose top is the lowest found by ωB97M-V, though it may start from a minimum beside that path, and every method's highest free energy is on that same path, which needn't be the lowest by the other methods. These calculations missed their check against measurements. ωB97M-V's barriers are 13 kJ/mol (17%) off on average for molecules in water, and order 49 of 53 clearly different pairs rightly, but its differences are about as far off as the measured ones are large. Against films' etch rates it's 27 kJ/mol (30%) off for Si, Ge and their compounds, and 44 (54%) too low for metals' oxides. It orders only 24 of 35 clear pairs of films rightly, and wrongly makes nitride faster than silica in dilute HF, and Ge slower than Si in H₂O₂."], "members": [{"member": "SiF–O at a corner of the cage Si₄O₆, whose other corners bear H", "note": "Associative.", "ωB97M-V": 36.3, "PBE0-D3(BJ)": 37.5, "r²SCAN-D4": 32.5, "LC-ωPBE-D3(BJ)": 36.7, "ωB97M-V in C-PCM": 39.8}, {"member": "SiF–O at a corner of the prism Si₆O₉, on the edge between its two triangles, whose other corners bear H", "note": "Associative. Its record lists a doubt.", "ωB97M-V": 66.9, "PBE0-D3(BJ)": 67.7, "r²SCAN-D4": 60.2, "LC-ωPBE-D3(BJ)": 65.0, "ωB97M-V in C-PCM": 70.2}, {"member": "SiF–O at a bridgehead of the cage Si(OSiH₂O)₃SiH", "note": "Associative.", "ωB97M-V": 61.3, "PBE0-D3(BJ)": 61.3, "r²SCAN-D4": 57.8, "LC-ωPBE-D3(BJ)": 58.7, "ωB97M-V in C-PCM": 68.1}, {"member": "SiF–O at a corner of the cube Si₈O₁₂, whose other corners bear H", "note": "Associative.", "ωB97M-V": 75.5, "PBE0-D3(BJ)": 67.1, "r²SCAN-D4": 60.3, "LC-ωPBE-D3(BJ)": 68.7, "ωB97M-V in C-PCM": 79.9}], "agreement": {"margin": 4.0, "all methods": {"on_each_member's_sign": {"agree": 4, "disagree": 0}, "on_each_pair's_order": {"agree": 3, "disagree": 0, "too_close_to_tell": 3}}, "PBE0-D3(BJ) against ωB97M-V": {"on_each_member's_sign": {"agree": 4, "disagree": 0}, "on_each_pair's_order": {"agree": 5, "disagree": 0, "too_close_to_tell": 1}, "mean_difference": -1.6, "mean_absolute_difference_as_percent_of_the_mean_size": 4.3, "mean_absolute_difference_in_changes_between_members_as_percent_of_their_mean_size": 24.0}, "r²SCAN-D4 against ωB97M-V": {"on_each_member's_sign": {"agree": 4, "disagree": 0}, "on_each_pair's_order": {"agree": 3, "disagree": 0, "too_close_to_tell": 3}, "mean_difference": -7.3, "mean_absolute_difference_as_percent_of_the_mean_size": 12.2, "mean_absolute_difference_in_changes_between_members_as_percent_of_their_mean_size": 30.8}, "LC-ωPBE-D3(BJ) against ωB97M-V": {"on_each_member's_sign": {"agree": 4, "disagree": 0}, "on_each_pair's_order": {"agree": 5, "disagree": 0, "too_close_to_tell": 1}, "mean_difference": -2.72, "mean_absolute_difference_as_percent_of_the_mean_size": 4.9, "mean_absolute_difference_in_changes_between_members_as_percent_of_their_mean_size": 18.1}, "ωB97M-V in C-PCM against ωB97M-V": {"on_each_member's_sign": {"agree": 4, "disagree": 0}, "on_each_pair's_order": {"agree": 5, "disagree": 0, "too_close_to_tell": 1}, "mean_difference": 4.5, "mean_absolute_difference_as_percent_of_the_mean_size": 7.5, "mean_absolute_difference_in_changes_between_members_as_percent_of_their_mean_size": 9.3}}}, {"quantity": "the path's highest free energy above the separate reactants at 25 °C, in kJ/mol", "methods_and_checks": ["Each cluster is a free molecule, whose name gives the bond that breaks after a dash, or as atoms 1 and 2 of its SMILES, and one step's rate isn't a film's etch rate. The functionals' values are def2-TZVPD single points by PySCF 2.15.1, in SMD water unless another continuum is named, on B3LYP-D4's structures, which a learned potential proposed, and with B3LYP-D4's vibrations. Any CCSD(T) is Psi4 1.11's DLPNO, with MP2's correction to the basis limit and ωB97M-V's solvation. The separate reactants are the cluster alone, and the etchant with its waters, each at 1 mol/L but for water, which is pure. Every method's barrier is along the path whose top is the lowest found by ωB97M-V, though it may start from a minimum beside that path, and every method's highest free energy is on that same path, which needn't be the lowest by the other methods. These calculations missed their check against measurements. ωB97M-V's barriers are 13 kJ/mol (17%) off on average for molecules in water, and order 49 of 53 clearly different pairs rightly, but its differences are about as far off as the measured ones are large. Against films' etch rates it's 27 kJ/mol (30%) off for Si, Ge and their compounds, and 44 (54%) too low for metals' oxides. It orders only 24 of 35 clear pairs of films rightly, and wrongly makes nitride faster than silica in dilute HF, and Ge slower than Si in H₂O₂."], "members": [{"member": "SiF–O at a corner of the cage Si₄O₆, whose other corners bear H", "ωB97M-V": 36.3, "PBE0-D3(BJ)": 37.5, "r²SCAN-D4": 32.5, "LC-ωPBE-D3(BJ)": 36.7, "ωB97M-V in C-PCM": 39.8}, {"member": "SiF–O at a corner of the prism Si₆O₉, on the edge between its two triangles, whose other corners bear H", "ωB97M-V": 66.9, "PBE0-D3(BJ)": 67.7, "r²SCAN-D4": 60.2, "LC-ωPBE-D3(BJ)": 65.0, "ωB97M-V in C-PCM": 70.2}, {"member": "SiF–O at a bridgehead of the cage Si(OSiH₂O)₃SiH", "ωB97M-V": 61.3, "PBE0-D3(BJ)": 61.3, "r²SCAN-D4": 57.8, "LC-ωPBE-D3(BJ)": 58.7, "ωB97M-V in C-PCM": 68.1}, {"member": "SiF–O at a corner of the cube Si₈O₁₂, whose other corners bear H", "ωB97M-V": 75.5, "PBE0-D3(BJ)": 67.1, "r²SCAN-D4": 60.3, "LC-ωPBE-D3(BJ)": 68.7, "ωB97M-V in C-PCM": 79.9}], "agreement": {"margin": 4.0, "all methods": {"on_each_member's_sign": {"agree": 4, "disagree": 0}, "on_each_pair's_order": {"agree": 3, "disagree": 0, "too_close_to_tell": 3}}, "PBE0-D3(BJ) against ωB97M-V": {"on_each_member's_sign": {"agree": 4, "disagree": 0}, "on_each_pair's_order": {"agree": 5, "disagree": 0, "too_close_to_tell": 1}, "mean_difference": -1.6, "mean_absolute_difference_as_percent_of_the_mean_size": 4.3, "mean_absolute_difference_in_changes_between_members_as_percent_of_their_mean_size": 24.0}, "r²SCAN-D4 against ωB97M-V": {"on_each_member's_sign": {"agree": 4, "disagree": 0}, "on_each_pair's_order": {"agree": 3, "disagree": 0, "too_close_to_tell": 3}, "mean_difference": -7.3, "mean_absolute_difference_as_percent_of_the_mean_size": 12.2, "mean_absolute_difference_in_changes_between_members_as_percent_of_their_mean_size": 30.8}, "LC-ωPBE-D3(BJ) against ωB97M-V": {"on_each_member's_sign": {"agree": 4, "disagree": 0}, "on_each_pair's_order": {"agree": 5, "disagree": 0, "too_close_to_tell": 1}, "mean_difference": -2.72, "mean_absolute_difference_as_percent_of_the_mean_size": 4.9, "mean_absolute_difference_in_changes_between_members_as_percent_of_their_mean_size": 18.1}, "ωB97M-V in C-PCM against ωB97M-V": {"on_each_member's_sign": {"agree": 4, "disagree": 0}, "on_each_pair's_order": {"agree": 5, "disagree": 0, "too_close_to_tell": 1}, "mean_difference": 4.5, "mean_absolute_difference_as_percent_of_the_mean_size": 7.5, "mean_absolute_difference_in_changes_between_members_as_percent_of_their_mean_size": 9.3}}}, {"quantity": "the free energy of the whole reaction with the neutral reagent, between separate molecules with no explicit water at 25 °C, in kJ/mol", "methods_and_checks": ["Each cluster is a free molecule, whose name gives the bond that breaks after a dash, or as atoms 1 and 2 of its SMILES, and one step's rate isn't a film's etch rate. The functionals' values are def2-TZVPD single points by PySCF 2.15.1, in SMD water unless another continuum is named, on B3LYP-D4's structures, which a learned potential proposed, and with B3LYP-D4's vibrations. Any CCSD(T) is Psi4 1.11's DLPNO, with MP2's correction to the basis limit and ωB97M-V's solvation. The separate reactants are the cluster alone, and the etchant with its waters, each at 1 mol/L but for water, which is pure.", "Against eight measured equilibria, ωB97M-V's net reactions are 28 kJ/mol (109%) too favourable for the four in which HF replaces a borate's OH, and 6 (47%) off on average for the rest."], "members": [{"member": "SiF–O at a corner of the cage Si₄O₆, whose other corners bear H", "ωB97M-V": -50.1, "PBE0-D3(BJ)": -57.7, "r²SCAN-D4": -58.6, "LC-ωPBE-D3(BJ)": -53.8, "CCSD(T)": -53.3, "ωB97M-V in C-PCM": -48.8}, {"member": "SiF–O at a corner of the prism Si₆O₉, on the edge between its two triangles, whose other corners bear H", "ωB97M-V": 25.9, "PBE0-D3(BJ)": 18.9, "r²SCAN-D4": 20.0, "LC-ωPBE-D3(BJ)": 24.2, "ωB97M-V in C-PCM": 28.8}, {"member": "SiF–O at a bridgehead of the cage Si(OSiH₂O)₃SiH", "ωB97M-V": 16.5, "PBE0-D3(BJ)": 11.5, "r²SCAN-D4": 12.3, "LC-ωPBE-D3(BJ)": 13.5, "ωB97M-V in C-PCM": 20.0}, {"member": "SiF–O at a corner of the cube Si₈O₁₂, whose other corners bear H", "ωB97M-V": 30.1, "PBE0-D3(BJ)": 23.3, "r²SCAN-D4": 24.6, "LC-ωPBE-D3(BJ)": 27.1, "ωB97M-V in C-PCM": 32.0}], "agreement": {"margin": 4.0, "all methods": {"on_each_member's_sign": {"agree": 4, "disagree": 0}, "on_each_pair's_order": {"agree": 5, "disagree": 0, "too_close_to_tell": 1}}, "PBE0-D3(BJ) against ωB97M-V": {"on_each_member's_sign": {"agree": 4, "disagree": 0}, "on_each_pair's_order": {"agree": 6, "disagree": 0}, "mean_difference": -6.6, "mean_absolute_difference_as_percent_of_the_mean_size": 21.5, "mean_absolute_difference_in_changes_between_members_as_percent_of_their_mean_size": 3.2}, "r²SCAN-D4 against ωB97M-V": {"on_each_member's_sign": {"agree": 4, "disagree": 0}, "on_each_pair's_order": {"agree": 6, "disagree": 0}, "mean_difference": -6.02, "mean_absolute_difference_as_percent_of_the_mean_size": 19.7, "mean_absolute_difference_in_changes_between_members_as_percent_of_their_mean_size": 5.3}, "LC-ωPBE-D3(BJ) against ωB97M-V": {"on_each_member's_sign": {"agree": 4, "disagree": 0}, "on_each_pair's_order": {"agree": 5, "disagree": 0, "too_close_to_tell": 1}, "mean_difference": -2.85, "mean_absolute_difference_as_percent_of_the_mean_size": 9.3, "mean_absolute_difference_in_changes_between_members_as_percent_of_their_mean_size": 2.4}, "ωB97M-V in C-PCM against ωB97M-V": {"on_each_member's_sign": {"agree": 4, "disagree": 0}, "on_each_pair's_order": {"agree": 5, "disagree": 0, "too_close_to_tell": 1}, "mean_difference": 2.4, "mean_absolute_difference_as_percent_of_the_mean_size": 7.8, "mean_absolute_difference_in_changes_between_members_as_percent_of_their_mean_size": 3.0}}}]}